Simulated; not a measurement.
{"series": "Capture at the levels of O_N–Ti_Al in wurtzite AlN", "what_changes": "the charge", "about": "These values are gathered from the members' own records, and the series may have further members that aren't given here. A pair of members is compared in the methods that have both. The methods disagree on it if two put it in opposite orders, each by more than any stated margin, and it's otherwise too close to tell if one is within that margin. Signs are counted likewise. A percentage is null where the mean size is within the margin. Agreement between methods doesn't show that they're right.", "quantities": [{"quantity": "the level above the valence band, in eV", "methods_and_checks": ["DFT, in supercells of 120 to 224 sites, with the screened hybrid HSE06, r²SCAN with 1/ε∞ of exact exchange (DD-r²SCAN), the middle-range hybrid HISS and plain r²SCAN. Each has its own band edges and its own curves, along the line between the two charges' minima. A small v is a vacancy. HSE06's levels passed their lab check, missing 55 measured ones, mostly in Si, Ge and GaN, by 0.13 eV on average (10% of the gap), while HISS's and r²SCAN's failed it. HSE06's differences within a host missed by 0.14 eV, nearly their own mean size, its only three in oxides were about 0.4 eV too shallow, and no gate oxide or silicon nitride was checked."], "members": [{"member": "(+2/+1)", "note": "Its own record has further notes.", "HSE06": 2.5, "DD-r²SCAN": 2.84, "HISS": 2.6, "r²SCAN": 2.18}, {"member": "(+1/0)", "HSE06": 4.04, "DD-r²SCAN": 4.42, "HISS": 4.37, "r²SCAN": 3.51}, {"member": "(0/-1)", "HSE06": 5.28, "DD-r²SCAN": 5.83, "HISS": 5.93, "r²SCAN": 4.61}], "agreement": {"margin": 0.03, "all methods": {"on_each_member's_sign": {"agree": 3, "disagree": 0}, "on_each_pair's_order": {"agree": 3, "disagree": 0}}, "DD-r²SCAN against HSE06": {"on_each_member's_sign": {"agree": 3, "disagree": 0}, "on_each_pair's_order": {"agree": 3, "disagree": 0}, "mean_difference": 0.423, "mean_absolute_difference_as_percent_of_the_mean_size": 10.7, "mean_absolute_difference_in_changes_between_members_as_percent_of_their_mean_size": 7.6}, "HISS against HSE06": {"on_each_member's_sign": {"agree": 3, "disagree": 0}, "on_each_pair's_order": {"agree": 3, "disagree": 0}, "mean_difference": 0.36, "mean_absolute_difference_as_percent_of_the_mean_size": 9.1, "mean_absolute_difference_in_changes_between_members_as_percent_of_their_mean_size": 19.8}, "r²SCAN against HSE06": {"on_each_member's_sign": {"agree": 3, "disagree": 0}, "on_each_pair's_order": {"agree": 3, "disagree": 0}, "mean_difference": -0.507, "mean_absolute_difference_as_percent_of_the_mean_size": 12.9, "mean_absolute_difference_in_changes_between_members_as_percent_of_their_mean_size": 12.6}}}, {"quantity": "the mean of the two charges' relaxation energies, in eV", "methods_and_checks": ["DFT, in supercells of 120 to 224 sites, with the screened hybrid HSE06, r²SCAN with 1/ε∞ of exact exchange (DD-r²SCAN), the middle-range hybrid HISS and plain r²SCAN. Each has its own band edges and its own curves, along the line between the two charges' minima. A small v is a vacancy. These missed their lab check: 20 in HSE06, mostly in GaN, were too large by 0.17 eV on average (53% of their mean), as an offset and not a factor, though changes within a host were good to 28%."], "members": [{"member": "(+2/+1)", "note": "Its own record has further notes.", "HSE06": 0.94, "DD-r²SCAN": 0.99, "HISS": 1.04, "r²SCAN": 0.87}, {"member": "(+1/0)", "HSE06": 0.83, "DD-r²SCAN": 0.9, "HISS": 0.94, "r²SCAN": 0.78}, {"member": "(0/-1)", "HSE06": 0.92, "DD-r²SCAN": 1.07, "HISS": 1.11, "r²SCAN": 0.88}], "agreement": {"margin": 0.03, "all methods": {"on_each_member's_sign": {"agree": 3, "disagree": 0}, "on_each_pair's_order": {"disagree": 0}}, "DD-r²SCAN against HSE06": {"on_each_member's_sign": {"agree": 3, "disagree": 0}, "on_each_pair's_order": {"disagree": 0}, "mean_difference": 0.09, "mean_absolute_difference_as_percent_of_the_mean_size": 10.0, "mean_absolute_difference_in_changes_between_members_as_percent_of_their_mean_size": 90.9}, "HISS against HSE06": {"on_each_member's_sign": {"agree": 3, "disagree": 0}, "on_each_pair's_order": {"disagree": 0}, "mean_difference": 0.133, "mean_absolute_difference_as_percent_of_the_mean_size": 14.9, "mean_absolute_difference_in_changes_between_members_as_percent_of_their_mean_size": 81.8}, "r²SCAN against HSE06": {"on_each_member's_sign": {"agree": 3, "disagree": 0}, "on_each_pair's_order": {"disagree": 0}, "mean_difference": -0.0533, "mean_absolute_difference_as_percent_of_the_mean_size": 5.9, "mean_absolute_difference_in_changes_between_members_as_percent_of_their_mean_size": 27.3}}}, {"quantity": "the classical barrier to capturing an electron, in eV, where the level is in the gap and the curves give one under 2.5", "methods_and_checks": ["DFT, in supercells of 120 to 224 sites, with the screened hybrid HSE06, r²SCAN with 1/ε∞ of exact exchange (DD-r²SCAN), the middle-range hybrid HISS and plain r²SCAN. Each has its own band edges and its own curves, along the line between the two charges' minima. A small v is a vacancy. These missed their lab check: half of 16 in HSE06 were 0.12 to 2.3 eV where the measured activation energy is under 0.09, so a high one doesn't show that the real capture is slow."], "members": [{"member": "(+2/+1)", "note": "Its own record has further notes. HSE06's, DD-r²SCAN's, HISS's and r²SCAN's rest on an extended curve."}, {"member": "(+1/0)"}, {"member": "(0/-1)", "DD-r²SCAN": 0.02, "HISS": 0.04}]}]}